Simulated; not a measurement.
{"material": "amorphous Ti₀.₉Sc₀.₁O₁.₉₅ on 4H-SiC", "family": "amorphous insulators on GaN and silicon carbide", "design": {"channel": "4H-SiC", "host": "Ti", "guest": "Sc", "share": 0.1, "nitrogen": 0}, "what": "one periodic stack of amorphous Ti₀.₉Sc₀.₁O₁.₉₅ and 4H-SiC(0001), with two interfaces", "formula": "Sc4Ti31C120H24O80Si120", "method": "Quenched from the melt with the learned potential PET-MAD, and partly relaxed in r²SCAN with the channel's inner planes held. The barriers use this stack's line-up, HSE06 edges for the channel, and dielectric-dependent PBE0 edges for the vibrating glass. The channel is two mirrored halves, whose backs are capped with hydrogen and face each other across a gap.", "check_against_measurements": {"summary": "Barriers for holes were compared with 18 photoemission values from three groups, mostly of simple oxides on GaN. A change of insulator within one group's values was 0.63 eV off, against 1.03 eV for predicting no change, but among the metal oxides alone it was hardly better than predicting no change. Barriers for electrons failed the same check (1.6 eV off, no better than no change), and oxynitrides, the interface's own dipole and the other properties are unchecked.", "properties": {"barrier for holes": {"bar": "missed, with an error in a change of 0.63 eV, where 0.5 was allowed and predicting no change gives 1.03", "least_change_taken_as_resolved": "0.65 eV"}}, "failed": {"barrier for electrons": "an error in a change of 1.63 eV, against a bar of 0.50 and 1.60 for predicting no change"}}, "known_limit": "Against 12 measured cases on GaN and SiC, ten of this method's conduction edges were within about 0.8 eV, as often high as low. MgO's was about 3 eV too low, and that of an oxide of Al and Ti 1.5 eV too high. So a change in the barrier for electrons between insulators was no better than predicting none.", "caveats": ["By our own rule, a cell is partly crystallised if its cations' strongest Bragg peak is over half a perfect crystal's. Glassy ones have 0.15 to 0.4 of it, and some lie between.", "The hybrid's gaps of these glasses can miss those of real films by about 2 eV either way. Silica's is 9.9 eV against a measured 8.9 (Afanas'ev and Stesmans, 2000), and MgO's barriers on GaN are 2.3 eV for holes and 0.1 for electrons, against a measured 1.2 and 2.8 (Supardan and colleagues, 2019)."], "quench_ps": 13.8, "partly_crystallised": false, "strongest_bragg_peak_of_the_cations": 0.324, "barriers_ev": {"electrons": -0.367, "holes": 2.001}, "r2scan_gap_at_one_k_point_ev": 1.773, "largest_force_left_ev_angstrom": 0.086, "structure_from_learned_potential": {"lattice_angstrom": [[9.228, 5.328, 0.0], [-9.228, 5.328, 0.0], [0.0, 0.0, 44.669]], "sites_fractional": [["Si", 1.0, 0.4998, 0.6144], ["Si", 0.1718, 0.8362, 0.6133], ["Si", 0.0028, 0.0036, 0.6138], ["Si", 0.1684, 0.3388, 0.6121], ["Si", 0.338, 0.6697, 0.6148], ["Si", 0.3324, 0.1681, 0.6109], ["Si", 0.4998, 0.5025, 0.6105], ["Si", 0.6676, 0.8396, 0.6128], ["Si", 0.5039, 0.0025, 0.612], ["Si", 0.6594, 0.332, 0.616], ["Si", 0.8292, 0.6709, 0.619], ["Si", 0.8372, 0.1711, 0.6145], ["C", 0.1681, 0.6667, 0.6004], ["C", 0.3359, 0.0022, 0.5984], ["C", 0.1664, 0.1697, 0.5989], ["C", 0.3338, 0.5044, 0.5984], ["C", 0.4999, 0.8345, 0.5985], ["C", 0.5001, 0.3348, 0.5984], ["C", 0.6692, 0.672, 0.6], ["C", 0.8365, 0.0045, 0.5996], ["C", 0.67, 0.1715, 0.6003], ["C", 0.8303, 0.5021, 0.6031], ["C", 0.0002, 0.8333, 0.6016], ["C", 0.9997, 0.3351, 0.5989], ["Si", 0.167, 0.6663, 0.5577], ["Si", 0.3337, 0.0, 0.5566], ["Si", 0.1661, 0.167, 0.5568], ["Si", 0.3331, 0.5012, 0.5567], ["Si", 0.4995, 0.8329, 0.5568], ["Si", 0.5006, 0.3334, 0.5567], ["Si", 0.6681, 0.6681, 0.5575], ["Si", 0.834, 0.0011, 0.5573], ["Si", 0.6677, 0.1681, 0.5576], ["Si", 0.8323, 0.5007, 0.5588], ["Si", 0.9991, 0.8324, 0.5582], ["Si", 0.9994, 0.3333, 0.5571], ["C", 0.1667, 0.5, 0.5432], ["C", 0.3333, 0.8333, 0.5432], ["C", 0.1667, 1.0, 0.5432], ["C", 0.3333, 0.3333, 0.5432], ["C", 0.5, 0.6667, 0.5432], ["C", 0.5, 0.1667, 0.5432], ["C", 0.6667, 0.5, 0.5432], ["C", 0.8333, 0.8333, 0.5432], ["C", 0.6667, 1.0, 0.5432], ["C", 0.8333, 0.3333, 0.5432], ["C", 0.0, 0.6667, 0.5432], ["C", 0.0, 0.1667, 0.5432], ["Si", 0.1667, 0.5, 0.5008], ["Si", 0.3333, 0.8333, 0.5008], ["Si", 0.1667, 1.0, 0.5008], ["Si", 0.3333, 0.3333, 0.5008], ["Si", 0.5, 0.6667, 0.5008], ["Si", 0.5, 0.1667, 0.5008], ["Si", 0.6667, 0.5, 0.5008], ["Si", 0.8333, 0.8333, 0.5008], ["Si", 0.6667, 1.0, 0.5008], ["Si", 0.8333, 0.3333, 0.5008], ["Si", 0.0, 0.6667, 0.5008], ["Si", 0.0, 0.1667, 0.5008], ["C", 0.1667, 0.6667, 0.4866], ["C", 0.3333, 0.0, 0.4866], ["C", 0.1667, 0.1667, 0.4866], ["C", 0.3333, 0.5, 0.4866], ["C", 0.5, 0.8333, 0.4866], ["C", 0.5, 0.3333, 0.4866], ["C", 0.6667, 0.6667, 0.4866], ["C", 0.8333, 0.0, 0.4866], ["C", 0.6667, 0.1667, 0.4866], ["C", 0.8333, 0.5, 0.4866], ["C", 0.0, 0.8333, 0.4866], ["C", 0.0, 0.3333, 0.4866], ["Si", 0.1667, 0.6667, 0.4444], ["Si", 0.3333, 0.0, 0.4444], ["Si", 0.1667, 0.1667, 0.4444], ["Si", 0.3333, 0.5, 0.4444], ["Si", 0.5, 0.8333, 0.4444], ["Si", 0.5, 0.3333, 0.4444], ["Si", 0.6667, 0.6667, 0.4444], ["Si", 0.8333, 0.0, 0.4444], ["Si", 0.6667, 0.1667, 0.4444], ["Si", 0.8333, 0.5, 0.4444], ["Si", 0.0, 0.8333, 0.4444], ["Si", 0.0, 0.3333, 0.4444], ["C", 1.0, 0.5, 0.4304], ["C", 0.1667, 0.8333, 0.4304], ["C", 0.0, 0.0, 0.4304], ["C", 0.1667, 0.3333, 0.4304], ["C", 0.3333, 0.6667, 0.4304], ["C", 0.3333, 0.1667, 0.4304], ["C", 0.5, 0.5, 0.4304], ["C", 0.6667, 0.8333, 0.4304], ["C", 0.5, 1.0, 0.4304], ["C", 0.6667, 0.3333, 0.4304], ["C", 0.8333, 0.6667, 0.4304], ["C", 0.8333, 0.1667, 0.4304], ["Si", 1.0, 0.5, 0.388], ["Si", 0.1667, 0.8333, 0.388], ["Si", 0.0, 0.0, 0.388], ["Si", 0.1667, 0.3333, 0.388], ["Si", 0.3333, 0.6667, 0.388], ["Si", 0.3333, 0.1667, 0.388], ["Si", 0.5, 0.5, 0.388], ["Si", 0.6667, 0.8333, 0.388], ["Si", 0.5, 1.0, 0.388], ["Si", 0.6667, 0.3333, 0.388], ["Si", 0.8333, 0.6667, 0.388], ["Si", 0.8333, 0.1667, 0.388], ["C", 0.1667, 0.6667, 0.3739], ["C", 0.3333, 0.0, 0.3739], ["C", 0.1667, 0.1667, 0.3739], ["C", 0.3333, 0.5, 0.3739], ["C", 0.5, 0.8333, 0.3739], ["C", 0.5, 0.3333, 0.3739], ["C", 0.6667, 0.6667, 0.3739], ["C", 0.8333, 0.0, 0.3739], ["C", 0.6667, 0.1667, 0.3739], ["C", 0.8333, 0.5, 0.3739], ["C", 0.0, 0.8333, 0.3739], ["C", 0.0, 0.3333, 0.3739], ["H", 0.1667, 0.6667, 0.35], ["H", 0.3333, 0.0, 0.35], ["H", 0.1667, 0.1667, 0.35], ["H", 0.3333, 0.5, 0.35], ["H", 0.5, 0.8333, 0.35], ["H", 0.5, 0.3333, 0.35], ["H", 0.6667, 0.6667, 0.35], ["H", 0.8333, 0.0, 0.35], ["H", 0.6667, 0.1667, 0.35], ["H", 0.8333, 0.5, 0.35], ["H", 0.0, 0.8333, 0.35], ["H", 0.0, 0.3333, 0.35], ["Si", 0.9948, 0.5045, 0.9967], ["Si", 0.1667, 0.8367, 0.0002], ["Si", 0.0009, 0.0023, 0.0003], ["Si", 0.1702, 0.3388, 0.9995], ["Si", 0.3339, 0.6686, 0.0003], ["Si", 0.333, 0.1684, 0.0011], ["Si", 0.4982, 0.5046, 0.0006], ["Si", 0.6657, 0.8364, 0.0016], ["Si", 0.4987, 0.0001, 0.0003], ["Si", 0.6639, 0.333, 0.9994], ["Si", 0.8292, 0.6659, 0.0009], ["Si", 0.8361, 0.168, 0.9979], ["C", 0.1646, 0.6675, 0.0128], ["C", 0.3332, 0.0015, 0.0148], ["C", 0.1664, 0.1699, 0.0143], ["C", 0.3329, 0.5031, 0.0151], ["C", 0.4987, 0.8349, 0.0148], ["C", 0.4994, 0.3363, 0.0138], ["C", 0.6656, 0.6692, 0.015], ["C", 0.8343, 0.0023, 0.014], ["C", 0.6676, 0.1676, 0.0132], ["C", 0.8302, 0.4995, 0.0138], ["C", 0.9983, 0.8335, 0.014], ["C", 0.0005, 0.3384, 0.0119], ["Si", 0.1658, 0.6662, 0.0557], ["Si", 0.3333, 0.0, 0.0566], ["Si", 0.1665, 0.1675, 0.0564], ["Si", 0.3331, 0.5004, 0.0566], ["Si", 0.4996, 0.8335, 0.0567], ["Si", 0.5001, 0.334, 0.0562], ["Si", 0.6665, 0.667, 0.0567], ["Si", 0.8337, 0.0007, 0.0562], ["Si", 0.6672, 0.167, 0.0558], ["Si", 0.8331, 0.4996, 0.056], ["Si", 0.9996, 0.8333, 0.0563], ["Si", 0.0, 0.3347, 0.0552], ["C", 0.1667, 0.5, 0.0703], ["C", 0.3333, 0.8333, 0.0703], ["C", 0.1667, 1.0, 0.0703], ["C", 0.3333, 0.3333, 0.0703], ["C", 0.5, 0.6667, 0.0703], ["C", 0.5, 0.1667, 0.0703], ["C", 0.6667, 0.5, 0.0703], ["C", 0.8333, 0.8333, 0.0703], ["C", 0.6667, 1.0, 0.0703], ["C", 0.8333, 0.3333, 0.0703], ["C", 0.0, 0.6667, 0.0703], ["C", 0.0, 0.1667, 0.0703], ["Si", 0.1667, 0.5, 0.1127], ["Si", 0.3333, 0.8333, 0.1127], ["Si", 0.1667, 1.0, 0.1127], ["Si", 0.3333, 0.3333, 0.1127], ["Si", 0.5, 0.6667, 0.1127], ["Si", 0.5, 0.1667, 0.1127], ["Si", 0.6667, 0.5, 0.1127], ["Si", 0.8333, 0.8333, 0.1127], ["Si", 0.6667, 1.0, 0.1127], ["Si", 0.8333, 0.3333, 0.1127], ["Si", 0.0, 0.6667, 0.1127], ["Si", 0.0, 0.1667, 0.1127], ["C", 0.1667, 0.6667, 0.1269], ["C", 0.3333, 0.0, 0.1269], ["C", 0.1667, 0.1667, 0.1269], ["C", 0.3333, 0.5, 0.1269], ["C", 0.5, 0.8333, 0.1269], ["C", 0.5, 0.3333, 0.1269], ["C", 0.6667, 0.6667, 0.1269], ["C", 0.8333, 0.0, 0.1269], ["C", 0.6667, 0.1667, 0.1269], ["C", 0.8333, 0.5, 0.1269], ["C", 0.0, 0.8333, 0.1269], ["C", 0.0, 0.3333, 0.1269], ["Si", 0.1667, 0.6667, 0.1691], ["Si", 0.3333, 0.0, 0.1691], ["Si", 0.1667, 0.1667, 0.1691], ["Si", 0.3333, 0.5, 0.1691], ["Si", 0.5, 0.8333, 0.1691], ["Si", 0.5, 0.3333, 0.1691], ["Si", 0.6667, 0.6667, 0.1691], ["Si", 0.8333, 0.0, 0.1691], ["Si", 0.6667, 0.1667, 0.1691], ["Si", 0.8333, 0.5, 0.1691], ["Si", 0.0, 0.8333, 0.1691], ["Si", 0.0, 0.3333, 0.1691], ["C", 1.0, 0.5, 0.1831], ["C", 0.1667, 0.8333, 0.1831], ["C", 0.0, 0.0, 0.1831], ["C", 0.1667, 0.3333, 0.1831], ["C", 0.3333, 0.6667, 0.1831], ["C", 0.3333, 0.1667, 0.1831], ["C", 0.5, 0.5, 0.1831], ["C", 0.6667, 0.8333, 0.1831], ["C", 0.5, 1.0, 0.1831], ["C", 0.6667, 0.3333, 0.1831], ["C", 0.8333, 0.6667, 0.1831], ["C", 0.8333, 0.1667, 0.1831], ["Si", 1.0, 0.5, 0.2255], ["Si", 0.1667, 0.8333, 0.2255], ["Si", 0.0, 0.0, 0.2255], ["Si", 0.1667, 0.3333, 0.2255], ["Si", 0.3333, 0.6667, 0.2255], ["Si", 0.3333, 0.1667, 0.2255], ["Si", 0.5, 0.5, 0.2255], ["Si", 0.6667, 0.8333, 0.2255], ["Si", 0.5, 1.0, 0.2255], ["Si", 0.6667, 0.3333, 0.2255], ["Si", 0.8333, 0.6667, 0.2255], ["Si", 0.8333, 0.1667, 0.2255], ["C", 0.1667, 0.6667, 0.2396], ["C", 0.3333, 0.0, 0.2396], ["C", 0.1667, 0.1667, 0.2396], ["C", 0.3333, 0.5, 0.2396], ["C", 0.5, 0.8333, 0.2396], ["C", 0.5, 0.3333, 0.2396], ["C", 0.6667, 0.6667, 0.2396], ["C", 0.8333, 0.0, 0.2396], ["C", 0.6667, 0.1667, 0.2396], ["C", 0.8333, 0.5, 0.2396], ["C", 0.0, 0.8333, 0.2396], ["C", 0.0, 0.3333, 0.2396], ["H", 0.1667, 0.6667, 0.2635], ["H", 0.3333, 0.0, 0.2635], ["H", 0.1667, 0.1667, 0.2635], ["H", 0.3333, 0.5, 0.2635], ["H", 0.5, 0.8333, 0.2635], ["H", 0.5, 0.3333, 0.2635], ["H", 0.6667, 0.6667, 0.2635], ["H", 0.8333, 0.0, 0.2635], ["H", 0.6667, 0.1667, 0.2635], ["H", 0.8333, 0.5, 0.2635], ["H", 0.0, 0.8333, 0.2635], ["H", 0.0, 0.3333, 0.2635], ["O", 0.6436, 0.0131, 0.9167], ["O", 0.3748, 0.3432, 0.6919], ["O", 0.8123, 0.9498, 0.6977], ["Ti", 0.2134, 0.2768, 0.7202], ["Sc", 0.696, 0.5525, 0.8245], ["Ti", 0.4964, 0.8481, 0.9337], ["O", 0.7593, 0.5145, 0.7097], ["O", 0.8887, 0.6919, 0.8016], ["Ti", 0.778, 0.3604, 0.7246], ["O", 0.0049, 0.4818, 0.6508], ["O", 0.4941, 0.445, 0.849], ["O", 0.6573, 0.3271, 0.9627], ["Ti", 0.285, 0.4415, 0.7726], ["Ti", 0.9068, 0.7733, 0.8893], ["O", 0.712, 0.1716, 0.7067], ["O", 0.3415, 0.6721, 0.9634], ["O", 0.9902, 0.8326, 0.7025], ["Ti", 0.8449, 0.8205, 0.7786], ["O", 0.3886, 0.0458, 0.6937], ["O", 0.3291, 0.1557, 0.9647], ["O", 0.1227, 0.2619, 0.8486], ["O", 0.327, 0.4246, 0.8974], ["O", 0.4926, 0.5009, 0.6464], ["O", 0.7103, 0.3168, 0.9084], ["Ti", 0.0381, 0.3622, 0.6753], ["O", 0.4661, 0.143, 0.7954], ["O", 0.3001, 0.1482, 0.8502], ["Sc", 0.1319, 0.6949, 0.9289], ["Ti", 0.4545, 0.2326, 0.677], ["Ti", 0.162, 0.5875, 0.7262], ["O", 0.619, 0.3121, 0.6525], ["O", 0.0138, 0.0114, 0.6502], ["O", 0.2275, 0.7548, 0.7047], ["O", 0.3582, 0.6799, 0.6521], ["O", 0.1991, 0.3598, 0.9632], ["O", 0.8484, 0.1617, 0.962], ["Ti", 0.192, 0.0443, 0.8826], ["Ti", 0.7731, 0.6814, 0.6994], ["Ti", 0.3526, 0.8659, 0.6737], ["O", 0.606, 0.4475, 0.7854], ["O", 0.972, 0.2622, 0.8974], ["O", 0.0175, 0.0079, 0.9638], ["Ti", 0.1379, 0.4006, 0.8839], ["O", 0.8904, 0.2353, 0.815], ["Sc", 0.8678, 0.0839, 0.9238], ["O", 0.5118, 0.7, 0.8623], ["O", 0.0618, 0.5536, 0.8028], ["O", 0.7759, 0.4213, 0.8292], ["O", 0.8064, 0.6549, 0.9642], ["O", 0.1693, 0.0849, 0.7202], ["O", 0.9759, 0.4308, 0.7107], ["O", 0.3048, 0.5152, 0.8129], ["Ti", 0.6099, 0.8219, 0.8323], ["O", 0.6748, 0.7382, 0.8053], ["O", 0.1134, 0.1088, 0.9108], ["O", 0.7827, 0.7569, 0.7426], ["Ti", 0.6774, 0.6903, 0.9414], ["O", 0.2835, 0.6053, 0.7561], ["O", 0.9255, 0.0073, 0.7965], ["O", 0.8183, 0.8414, 0.9156], ["O", 0.5538, 0.2486, 0.7339], ["O", 0.8125, 0.678, 0.6554], ["Ti", 0.1445, 0.8835, 0.731], ["O", 0.3086, 0.2821, 0.7954], ["Ti", 0.5398, 0.5666, 0.882], ["O", 0.2308, 0.8213, 0.8071], ["Ti", 0.2485, 0.6435, 0.8239], ["Ti", 0.1753, 0.0213, 0.9412], ["O", 0.1715, 0.5631, 0.8587], ["O", 0.8458, 0.176, 0.652], ["O", 0.6488, 0.5361, 0.9162], ["O", 0.3284, 0.1629, 0.6474], ["Ti", 0.0618, 0.7256, 0.7868], ["Ti", 0.5292, 0.0522, 0.7271], ["O", 0.4574, 0.8358, 0.8166], ["O", 0.066, 0.6763, 0.7474], ["O", 0.0593, 0.8883, 0.7661], ["O", 0.6718, 0.8674, 0.6488], ["Ti", 0.7838, 0.4693, 0.9302], ["O", 0.0116, 0.9151, 0.8625], ["O", 0.577, 0.0044, 0.7625], ["O", 0.1787, 0.5254, 0.9181], ["O", 0.0435, 0.2064, 0.6967], ["O", 0.108, 0.8682, 0.9096], ["O", 0.7664, 0.9829, 0.8479], ["O", 0.171, 0.3557, 0.6484], ["O", 0.6598, 0.8341, 0.9647], ["Ti", 0.4738, 0.2941, 0.77], ["O", 0.9306, 0.6124, 0.9063], ["O", 0.2289, 0.4824, 0.6997], ["O", 0.5782, 0.643, 0.6971], ["O", 0.497, 0.5249, 0.9643], ["O", 0.5147, 0.9976, 0.6485], ["Ti", 0.3214, 0.5042, 0.9369], ["O", 0.3496, 0.0939, 0.9102], ["Ti", 0.6952, 0.0011, 0.6772], ["Ti", 0.0002, 0.0103, 0.6902], ["Ti", 0.3079, 0.3061, 0.835], ["O", 0.1653, 0.8481, 0.9635], ["O", 0.3879, 0.3939, 0.7462], ["Ti", 0.9358, 0.107, 0.8292], ["O", 0.8172, 0.3719, 0.7633], ["O", 0.5241, 0.9044, 0.7003], ["O", 0.1256, 0.3138, 0.7536], ["O", 0.7402, 0.6583, 0.8655], ["O", 0.3299, 0.9551, 0.7497], ["O", 0.9786, 0.5239, 0.9604], ["O", 0.5108, 0.6764, 0.9193], ["Sc", 0.5433, 0.1475, 0.929], ["Ti", 0.4146, 0.541, 0.6778], ["O", 0.2068, 0.8447, 0.6492], ["Ti", 0.8737, 0.386, 0.8031], ["Ti", 0.423, 0.9645, 0.7875], ["O", 0.3448, 0.8219, 0.9149], ["O", 0.4943, 0.9915, 0.9638]]}, "structure_after_r2scan": {"lattice_angstrom": [[9.228, 5.328, 0.0], [-9.228, 5.328, 0.0], [0.0, 0.0, 44.669]], "sites_fractional": [["Si", 0.9995, 0.4939, 0.6144], ["Si", 0.1701, 0.8315, 0.6135], ["Si", 0.0017, 0.9971, 0.6136], ["Si", 0.1673, 0.3337, 0.6119], ["Si", 0.3355, 0.6678, 0.613], ["Si", 0.331, 0.1625, 0.6106], ["Si", 0.498, 0.4988, 0.6119], ["Si", 0.6665, 0.8348, 0.6128], ["Si", 0.5008, 0.9997, 0.6122], ["Si", 0.6612, 0.3279, 0.6151], ["Si", 0.8307, 0.6636, 0.6187], ["Si", 0.836, 0.1645, 0.6136], ["C", 0.165, 0.6625, 0.5999], ["C", 0.3336, 0.9975, 0.598], ["C", 0.1654, 0.1652, 0.599], ["C", 0.3331, 0.5007, 0.5987], ["C", 0.5005, 0.8335, 0.5985], ["C", 0.4993, 0.3318, 0.599], ["C", 0.6683, 0.6668, 0.6008], ["C", 0.8358, 0.9992, 0.5995], ["C", 0.6692, 0.1664, 0.6001], ["C", 0.8312, 0.4974, 0.6026], ["C", 0.9993, 0.8284, 0.6014], ["C", 0.9988, 0.3302, 0.5987], ["Si", 0.166, 0.6656, 0.5575], ["Si", 0.3332, 0.999, 0.5565], ["Si", 0.166, 0.1662, 0.5568], ["Si", 0.3331, 0.5005, 0.5568], ["Si", 0.4999, 0.8332, 0.5568], ["Si", 0.5003, 0.3331, 0.5569], ["Si", 0.6678, 0.667, 0.5578], ["Si", 0.834, 0.0002, 0.5572], ["Si", 0.6676, 0.167, 0.5574], ["Si", 0.8328, 0.4998, 0.5586], ["Si", 0.9992, 0.8315, 0.5581], ["Si", 0.9993, 0.3326, 0.5569], ["C", 0.1667, 0.5, 0.5432], ["C", 0.3333, 0.8333, 0.5432], ["C", 0.1667, 1.0, 0.5432], ["C", 0.3333, 0.3333, 0.5432], ["C", 0.5, 0.6667, 0.5432], ["C", 0.5, 0.1667, 0.5432], ["C", 0.6667, 0.5, 0.5432], ["C", 0.8333, 0.8333, 0.5432], ["C", 0.6667, 1.0, 0.5432], ["C", 0.8333, 0.3333, 0.5432], ["C", 0.0, 0.6667, 0.5432], ["C", 0.0, 0.1667, 0.5432], ["Si", 0.1667, 0.5, 0.5008], ["Si", 0.3333, 0.8333, 0.5008], ["Si", 0.1667, 1.0, 0.5008], ["Si", 0.3333, 0.3333, 0.5008], ["Si", 0.5, 0.6667, 0.5008], ["Si", 0.5, 0.1667, 0.5008], ["Si", 0.6667, 0.5, 0.5008], ["Si", 0.8333, 0.8333, 0.5008], ["Si", 0.6667, 1.0, 0.5008], ["Si", 0.8333, 0.3333, 0.5008], ["Si", 0.0, 0.6667, 0.5008], ["Si", 0.0, 0.1667, 0.5008], ["C", 0.1667, 0.6667, 0.4866], ["C", 0.3333, 0.0, 0.4866], ["C", 0.1667, 0.1667, 0.4866], ["C", 0.3333, 0.5, 0.4866], ["C", 0.5, 0.8333, 0.4866], ["C", 0.5, 0.3333, 0.4866], ["C", 0.6667, 0.6667, 0.4866], ["C", 0.8333, 0.0, 0.4866], ["C", 0.6667, 0.1667, 0.4866], ["C", 0.8333, 0.5, 0.4866], ["C", 0.0, 0.8333, 0.4866], ["C", 0.0, 0.3333, 0.4866], ["Si", 0.1667, 0.6667, 0.4444], ["Si", 0.3333, 0.0, 0.4444], ["Si", 0.1667, 0.1667, 0.4444], ["Si", 0.3333, 0.5, 0.4444], ["Si", 0.5, 0.8333, 0.4444], ["Si", 0.5, 0.3333, 0.4444], ["Si", 0.6667, 0.6667, 0.4444], ["Si", 0.8333, 0.0, 0.4444], ["Si", 0.6667, 0.1667, 0.4444], ["Si", 0.8333, 0.5, 0.4444], ["Si", 0.0, 0.8333, 0.4444], ["Si", 0.0, 0.3333, 0.4444], ["C", 1.0, 0.5, 0.4304], ["C", 0.1667, 0.8333, 0.4304], ["C", 0.0, 0.0, 0.4304], ["C", 0.1667, 0.3333, 0.4304], ["C", 0.3333, 0.6667, 0.4304], ["C", 0.3333, 0.1667, 0.4304], ["C", 0.5, 0.5, 0.4304], ["C", 0.6667, 0.8333, 0.4304], ["C", 0.5, 1.0, 0.4304], ["C", 0.6667, 0.3333, 0.4304], ["C", 0.8333, 0.6667, 0.4304], ["C", 0.8333, 0.1667, 0.4304], ["Si", 1.0, 0.5, 0.388], ["Si", 0.1667, 0.8333, 0.388], ["Si", 0.0, 0.0, 0.388], ["Si", 0.1667, 0.3333, 0.388], ["Si", 0.3333, 0.6667, 0.388], ["Si", 0.3333, 0.1667, 0.388], ["Si", 0.5, 0.5, 0.388], ["Si", 0.6667, 0.8333, 0.388], ["Si", 0.5, 1.0, 0.388], ["Si", 0.6667, 0.3333, 0.388], ["Si", 0.8333, 0.6667, 0.388], ["Si", 0.8333, 0.1667, 0.388], ["C", 0.1667, 0.6667, 0.3739], ["C", 0.3333, 0.0, 0.3739], ["C", 0.1667, 0.1667, 0.3739], ["C", 0.3333, 0.5, 0.3739], ["C", 0.5, 0.8333, 0.3739], ["C", 0.5, 0.3333, 0.3739], ["C", 0.6667, 0.6667, 0.3739], ["C", 0.8333, 0.0, 0.3739], ["C", 0.6667, 0.1667, 0.3739], ["C", 0.8333, 0.5, 0.3739], ["C", 0.0, 0.8333, 0.3739], ["C", 0.0, 0.3333, 0.3739], ["H", 0.1667, 0.6667, 0.35], ["H", 0.3333, 0.0, 0.35], ["H", 0.1667, 0.1667, 0.35], ["H", 0.3333, 0.5, 0.35], ["H", 0.5, 0.8333, 0.35], ["H", 0.5, 0.3333, 0.35], ["H", 0.6667, 0.6667, 0.35], ["H", 0.8333, 0.0, 0.35], ["H", 0.6667, 0.1667, 0.35], ["H", 0.8333, 0.5, 0.35], ["H", 0.0, 0.8333, 0.35], ["H", 0.0, 0.3333, 0.35], ["Si", 0.9956, 0.5029, 0.9971], ["Si", 0.1665, 0.836, 0.9996], ["Si", 0.0008, 0.0018, 0.9999], ["Si", 0.1707, 0.3375, 1.0], ["Si", 0.3338, 0.6679, 0.0004], ["Si", 0.3325, 0.1673, 0.0015], ["Si", 0.4993, 0.5037, 0.0011], ["Si", 0.6671, 0.8362, 0.0016], ["Si", 0.4996, 0.0001, 0.0001], ["Si", 0.6641, 0.332, 0.9997], ["Si", 0.83, 0.665, 0.0012], ["Si", 0.8367, 0.1676, 0.9983], ["C", 0.1651, 0.6674, 0.0125], ["C", 0.3334, 0.0002, 0.0144], ["C", 0.1662, 0.1688, 0.0144], ["C", 0.3337, 0.5028, 0.015], ["C", 0.4994, 0.8344, 0.0144], ["C", 0.4997, 0.3354, 0.0138], ["C", 0.6665, 0.6689, 0.0151], ["C", 0.8347, 0.0018, 0.014], ["C", 0.6679, 0.167, 0.0132], ["C", 0.831, 0.4988, 0.0138], ["C", 0.999, 0.8332, 0.0137], ["C", 0.0013, 0.3376, 0.0121], ["Si", 0.1659, 0.6663, 0.0557], ["Si", 0.3333, 0.9996, 0.0564], ["Si", 0.1662, 0.1671, 0.0564], ["Si", 0.3332, 0.5004, 0.0567], ["Si", 0.4997, 0.8334, 0.0565], ["Si", 0.5, 0.3338, 0.0563], ["Si", 0.6666, 0.667, 0.0568], ["Si", 0.8338, 0.0005, 0.0563], ["Si", 0.6671, 0.1667, 0.0558], ["Si", 0.8331, 0.4993, 0.0561], ["Si", 0.9998, 0.8333, 0.0562], ["Si", 0.0001, 0.3345, 0.0554], ["C", 0.1667, 0.5, 0.0703], ["C", 0.3333, 0.8333, 0.0703], ["C", 0.1667, 1.0, 0.0703], ["C", 0.3333, 0.3333, 0.0703], ["C", 0.5, 0.6667, 0.0703], ["C", 0.5, 0.1667, 0.0703], ["C", 0.6667, 0.5, 0.0703], ["C", 0.8333, 0.8333, 0.0703], ["C", 0.6667, 1.0, 0.0703], ["C", 0.8333, 0.3333, 0.0703], ["C", 0.0, 0.6667, 0.0703], ["C", 0.0, 0.1667, 0.0703], ["Si", 0.1667, 0.5, 0.1127], ["Si", 0.3333, 0.8333, 0.1127], ["Si", 0.1667, 1.0, 0.1127], ["Si", 0.3333, 0.3333, 0.1127], ["Si", 0.5, 0.6667, 0.1127], ["Si", 0.5, 0.1667, 0.1127], ["Si", 0.6667, 0.5, 0.1127], ["Si", 0.8333, 0.8333, 0.1127], ["Si", 0.6667, 1.0, 0.1127], ["Si", 0.8333, 0.3333, 0.1127], ["Si", 0.0, 0.6667, 0.1127], ["Si", 0.0, 0.1667, 0.1127], ["C", 0.1667, 0.6667, 0.1269], ["C", 0.3333, 0.0, 0.1269], ["C", 0.1667, 0.1667, 0.1269], ["C", 0.3333, 0.5, 0.1269], ["C", 0.5, 0.8333, 0.1269], ["C", 0.5, 0.3333, 0.1269], ["C", 0.6667, 0.6667, 0.1269], ["C", 0.8333, 0.0, 0.1269], ["C", 0.6667, 0.1667, 0.1269], ["C", 0.8333, 0.5, 0.1269], ["C", 0.0, 0.8333, 0.1269], ["C", 0.0, 0.3333, 0.1269], ["Si", 0.1667, 0.6667, 0.1691], ["Si", 0.3333, 0.0, 0.1691], ["Si", 0.1667, 0.1667, 0.1691], ["Si", 0.3333, 0.5, 0.1691], ["Si", 0.5, 0.8333, 0.1691], ["Si", 0.5, 0.3333, 0.1691], ["Si", 0.6667, 0.6667, 0.1691], ["Si", 0.8333, 0.0, 0.1691], ["Si", 0.6667, 0.1667, 0.1691], ["Si", 0.8333, 0.5, 0.1691], ["Si", 0.0, 0.8333, 0.1691], ["Si", 0.0, 0.3333, 0.1691], ["C", 1.0, 0.5, 0.1831], ["C", 0.1667, 0.8333, 0.1831], ["C", 0.0, 0.0, 0.1831], ["C", 0.1667, 0.3333, 0.1831], ["C", 0.3333, 0.6667, 0.1831], ["C", 0.3333, 0.1667, 0.1831], ["C", 0.5, 0.5, 0.1831], ["C", 0.6667, 0.8333, 0.1831], ["C", 0.5, 1.0, 0.1831], ["C", 0.6667, 0.3333, 0.1831], ["C", 0.8333, 0.6667, 0.1831], ["C", 0.8333, 0.1667, 0.1831], ["Si", 1.0, 0.5, 0.2255], ["Si", 0.1667, 0.8333, 0.2255], ["Si", 0.0, 0.0, 0.2255], ["Si", 0.1667, 0.3333, 0.2255], ["Si", 0.3333, 0.6667, 0.2255], ["Si", 0.3333, 0.1667, 0.2255], ["Si", 0.5, 0.5, 0.2255], ["Si", 0.6667, 0.8333, 0.2255], ["Si", 0.5, 1.0, 0.2255], ["Si", 0.6667, 0.3333, 0.2255], ["Si", 0.8333, 0.6667, 0.2255], ["Si", 0.8333, 0.1667, 0.2255], ["C", 0.1667, 0.6667, 0.2396], ["C", 0.3333, 0.0, 0.2396], ["C", 0.1667, 0.1667, 0.2396], ["C", 0.3333, 0.5, 0.2396], ["C", 0.5, 0.8333, 0.2396], ["C", 0.5, 0.3333, 0.2396], ["C", 0.6667, 0.6667, 0.2396], ["C", 0.8333, 0.0, 0.2396], ["C", 0.6667, 0.1667, 0.2396], ["C", 0.8333, 0.5, 0.2396], ["C", 0.0, 0.8333, 0.2396], ["C", 0.0, 0.3333, 0.2396], ["H", 0.1667, 0.6667, 0.2635], ["H", 0.3333, 0.0, 0.2635], ["H", 0.1667, 0.1667, 0.2635], ["H", 0.3333, 0.5, 0.2635], ["H", 0.5, 0.8333, 0.2635], ["H", 0.5, 0.3333, 0.2635], ["H", 0.6667, 0.6667, 0.2635], ["H", 0.8333, 0.0, 0.2635], ["H", 0.6667, 0.1667, 0.2635], ["H", 0.8333, 0.5, 0.2635], ["H", 0.0, 0.8333, 0.2635], ["H", 0.0, 0.3333, 0.2635], ["O", 0.6502, 0.0098, 0.9169], ["O", 0.4041, 0.2971, 0.6947], ["O", 0.8267, 0.9293, 0.6997], ["Ti", 0.2246, 0.2357, 0.7216], ["Sc", 0.7207, 0.5123, 0.8285], ["Ti", 0.5043, 0.8486, 0.9333], ["O", 0.7903, 0.478, 0.7108], ["O", 0.9053, 0.6499, 0.8032], ["Ti", 0.7935, 0.3217, 0.7282], ["O", 0.0007, 0.4659, 0.6509], ["O", 0.5143, 0.4123, 0.8529], ["O", 0.6597, 0.3266, 0.9628], ["Ti", 0.2963, 0.3992, 0.7736], ["Ti", 0.9125, 0.7729, 0.8894], ["O", 0.7253, 0.1434, 0.7068], ["O", 0.3397, 0.6694, 0.9632], ["O", 0.0087, 0.8055, 0.7019], ["Ti", 0.8596, 0.7757, 0.7801], ["O", 0.3876, 0.0142, 0.6977], ["O", 0.3277, 0.156, 0.9651], ["O", 0.164, 0.2246, 0.857], ["O", 0.3448, 0.4148, 0.9013], ["O", 0.4848, 0.4945, 0.648], ["O", 0.7249, 0.3194, 0.9095], ["Ti", 0.0171, 0.3262, 0.672], ["O", 0.4844, 0.1026, 0.7976], ["O", 0.3277, 0.1177, 0.8503], ["Sc", 0.1427, 0.6938, 0.9287], ["Ti", 0.4623, 0.1792, 0.673], ["Ti", 0.1846, 0.5528, 0.7261], ["O", 0.6282, 0.3026, 0.6516], ["O", 0.0079, 0.993, 0.6502], ["O", 0.2364, 0.7258, 0.7054], ["O", 0.3491, 0.6898, 0.6496], ["O", 0.2003, 0.3574, 0.9636], ["O", 0.8488, 0.1627, 0.9623], ["Ti", 0.1975, 0.0579, 0.8817], ["Ti", 0.8036, 0.6462, 0.6999], ["Ti", 0.3433, 0.833, 0.6717], ["O", 0.617, 0.4041, 0.7904], ["O", 0.9731, 0.2431, 0.8969], ["O", 0.013, 0.0069, 0.9632], ["Ti", 0.1454, 0.3735, 0.8856], ["O", 0.949, 0.2105, 0.821], ["Sc", 0.886, 0.0754, 0.9276], ["O", 0.5088, 0.6605, 0.8613], ["O", 0.0807, 0.5132, 0.8027], ["O", 0.8028, 0.3804, 0.8313], ["O", 0.8073, 0.651, 0.9643], ["O", 0.1738, 0.0474, 0.7222], ["O", 0.0001, 0.3953, 0.7107], ["O", 0.3181, 0.4656, 0.8144], ["Ti", 0.6216, 0.7743, 0.8314], ["O", 0.686, 0.6872, 0.8052], ["O", 0.1157, 0.1131, 0.9134], ["O", 0.8087, 0.7182, 0.7436], ["Ti", 0.6777, 0.6861, 0.9417], ["O", 0.29, 0.5651, 0.7593], ["O", 0.9378, 0.9611, 0.7988], ["O", 0.8231, 0.836, 0.9156], ["O", 0.5812, 0.2156, 0.7391], ["O", 0.8214, 0.658, 0.6556], ["Ti", 0.1572, 0.8431, 0.731], ["O", 0.3178, 0.2361, 0.7958], ["Ti", 0.5357, 0.5362, 0.8845], ["O", 0.2461, 0.7801, 0.8073], ["Ti", 0.2661, 0.6019, 0.8231], ["Ti", 0.1835, 0.0241, 0.9405], ["O", 0.1823, 0.5232, 0.8575], ["O", 0.8494, 0.165, 0.6518], ["O", 0.656, 0.5317, 0.9164], ["O", 0.3241, 0.1443, 0.6471], ["Ti", 0.0769, 0.6844, 0.7869], ["Ti", 0.5321, 0.0161, 0.7284], ["O", 0.4718, 0.7867, 0.8139], ["O", 0.0792, 0.6369, 0.7473], ["O", 0.0745, 0.8464, 0.7671], ["O", 0.6697, 0.8592, 0.6489], ["Ti", 0.7969, 0.4693, 0.9324], ["O", 0.0107, 0.9329, 0.8615], ["O", 0.5878, 0.9635, 0.7622], ["O", 0.1831, 0.5139, 0.9169], ["O", 0.0717, 0.1862, 0.6954], ["O", 0.1179, 0.877, 0.9057], ["O", 0.7634, 0.9454, 0.8461], ["O", 0.1632, 0.3392, 0.6484], ["O", 0.6645, 0.8336, 0.9645], ["Ti", 0.4883, 0.2541, 0.7734], ["O", 0.94, 0.6197, 0.908], ["O", 0.278, 0.4705, 0.7031], ["O", 0.6166, 0.6121, 0.7015], ["O", 0.5004, 0.5245, 0.9645], ["O", 0.4988, 0.0042, 0.6492], ["Ti", 0.3259, 0.5037, 0.9387], ["O", 0.3525, 0.1018, 0.9114], ["Ti", 0.7075, 0.9798, 0.6803], ["Ti", 0.0111, 0.9854, 0.6902], ["Ti", 0.3345, 0.2765, 0.8356], ["O", 0.165, 0.8456, 0.9625], ["O", 0.405, 0.3607, 0.7476], ["Ti", 0.9493, 0.0456, 0.8335], ["O", 0.8457, 0.3263, 0.7662], ["O", 0.5321, 0.8804, 0.6993], ["O", 0.1368, 0.2714, 0.7543], ["O", 0.7612, 0.6525, 0.8644], ["O", 0.3437, 0.9218, 0.7513], ["O", 0.9813, 0.52, 0.9603], ["O", 0.5163, 0.6751, 0.9194], ["Sc", 0.5536, 0.1488, 0.9289], ["Ti", 0.4469, 0.4866, 0.6867], ["O", 0.1989, 0.8348, 0.6498], ["Ti", 0.9024, 0.3388, 0.8064], ["Ti", 0.4379, 0.924, 0.7885], ["O", 0.3499, 0.8205, 0.9143], ["O", 0.4976, 0.9925, 0.9633]]}, "definitions": "The barrier for holes is the channel's valence edge less the insulator's, and that for electrons is the insulator's conduction edge less the channel's. By our own rule, the glass's valence edge passes over one filled level for every 20 anions, which in oxides usually puts it 0.2 to 0.7 eV under the highest, and with nitrogen can put it further. Its conduction edge passes over up to as many empty levels that are spread over fewer than ten atoms.", "run_times": ["r²SCAN and HSE06 on the channel's crystal (8 atoms): 8 s on 16 vCPUs (Intel Xeon).", "melt, quench and vibrations of the glass with PET-MAD, 6 runs (106 atoms): 1,578 to 1,669 s each on 4 vCPUs (AMD EPYC).", "r²SCAN relaxation of the glass in the DFT code, 6 runs (106 atoms): 140 to 824 s each on 16 vCPUs (AMD EPYC, Intel Xeon).", "levels of the glass in the DFT code, once with HSE06 and twice with dielectric-dependent PBE0, 6 runs (106 atoms): 296 to 1,146 s each on 16 vCPUs (AMD EPYC, Intel Xeon).", "melt and quench of the insulator on the channel with PET-MAD, 10 runs (283 atoms): 790 to 1,764 s each on 16 vCPUs (AMD EPYC, Intel Xeon).", "r²SCAN relaxation of the stack in the DFT code, 10 runs (379 atoms): 223 to 620 s each on 16 vCPUs (AMD EPYC, Intel Xeon)."]}